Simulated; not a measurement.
{"formula": "Cs3CaHg2Cl9", "space_group": "P-3m1", "property": "effective masses", "method": {"name": "r²SCAN+rVV10 without spin–orbit coupling or phonons, as the bare bands' conductivity masses, averaged over each edge's carriers at 300 K", "program": "The DFT code and BoltzTraP2 26.3.1", "known_error": "In our tests against HSE06 with spin–orbit coupling, r²SCAN's mean masses were 8% off for the electrons of 12 semiconductors and 13% off for the holes of nine, which were mostly too light."}, "notes": ["A carrier's mass is the harmonic mean over directions.", "The distance to the next band is the least at one k-point, among the states within 0.1 eV of the edge.", "Spin–orbit coupling on its heavy atoms can change the masses markedly.", "The remaining notes are on the crystal's structure and ground state.", "The gap of a halide in r²SCAN+rVV10 is typically 25 to 35% too narrow, by our tests."], "structure": {"cell": {"a": 7.51, "c": 9.2}, "sites": [["Cs", "1a", 0, 0, 0], ["Cs", "2d", "1/3", "2/3", 0.33], ["Ca", "1b", 0, 0, 0.5], ["Hg", "2d", "1/3", "2/3", 0.8353], ["Cl", "3e", 0.5, 0, 0], ["Cl", "6i", 0.168, 0.832, 0.6683]], "relaxed_in": "r²SCAN+rVV10", "starting_structure": "a calculated one from the Alexandria database"}, "values": {"electron_mass_mₑ": 0.3, "electron_masses_by_direction_mₑ": {"in the ab plane": 0.27, "along c": 0.42}, "electron_density_of_states_mass_mₑ": 0.3, "effective_density_of_conduction_states_at_300_K_per_cm3": 4.2e+18, "conduction_bottom_at": "Γ", "distance_to_the_next_conduction_band_eV": 2.91, "hole_mass_mₑ": 1.7, "hole_masses_by_direction_mₑ": {"in the ab plane": 1.5, "along c": 2.0}, "hole_density_of_states_mass_mₑ": 5.6, "effective_density_of_valence_states_at_300_K_per_cm3": 3.3e+20, "valence_top_at": "K", "distance_to_the_next_valence_band_eV": 0.0}, "ground_state": {"method": "r²SCAN+rVV10", "program": "dft", "energy_above_hull_meV_per_atom": 11, "magnetic_order": "none"}, "run_times": {"this_property": ["r²SCAN+rVV10 single point with band energies, 6 runs (15 atoms, 18 k-points): from 7 s (bands at 24 k-points) to 40 s (bands at 320 k-points) on 16 vCPUs (Intel Xeon), summing to 1.9 min.", "BoltzTraP2, band interpolation and Boltzmann transport (15 atoms, 3 bands, 491 irreducible k-points): 8 s on 4 vCPUs (Intel Xeon).", "Together these used 32 vCPU-minutes."]}}